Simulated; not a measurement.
{"formula": "La(BH4)3", "space_group": "Fm-3c", "property": "electric field gradients and quadrupole couplings", "method": {"name": "r²SCAN", "program": "dft", "known_error": "In our tests on 74 crystals, 83 quadrupole couplings of various elements lay typically 10% from the measured ones, and within 25% four times in five, though small ones can be far off."}, "notes": ["The gradients are for atoms at rest. Vzz is the tensor's principal value of largest size. A coupling is the size of eQVzz/h, for the isotope's tabulated quadrupole moment Q (Stone, IAEA, INDC(NDS)-0833, 2021).", "Our tests had no ²H.", "The remaining notes are on the crystal's structure and ground state.", "The gap in r²SCAN is typically 20 to 30% too narrow, by our tests."], "values": {"sites": {"La": {"Vzz_1e21_V_per_m2": 0.0}, "B": {"Vzz_1e21_V_per_m2": -0.152, "asymmetry": 0.0, "Vzz_axis": "along ⟨100⟩", "isotope": "11B", "quadrupole_coupling_size_MHz": 0.149, "highest_NQR_line_MHz": 0.075}, "H": {"Vzz_1e21_V_per_m2": 1.74, "asymmetry": 0.18, "isotope": "2H", "quadrupole_coupling_size_MHz": 0.12, "highest_NQR_line_MHz": 0.095}}}, "structure": {"cell": {"a": 11.666}, "sites": [["La", "8b", 0, 0, 0], ["B", "24c", 0.25, 0, 0], ["H", "96i", 0, 0.0873, 0.1917]], "relaxed_in": "r²SCAN", "starting_structure": "a guess, made by putting other elements into another crystal's structure, and relaxing or resizing it with learned potentials"}, "ground_state": {"method": "r²SCAN", "program": "dft", "energy_above_hull_meV_per_atom": 0, "magnetic_order": "none"}, "notes_on_the_results": {"notes": ["Among the atoms of B, Vzz lies along 3 different directions.", "By Löwdin's projections, B's p orbital along the axis of Vzz holds 0.94 electrons, and the two across it 0.87 each on average. These counts move charge from anions to cations, so they compare only between sites with like neighbours, and to about 0.03 electron. In our tests an imbalance of under 0.2 electron followed the gradient poorly."]}, "run_times": {"this_property": ["r²SCAN single point with electric field gradients (32 atoms, 5×5×5 k-mesh): 12 s on 4 vCPUs (Intel Xeon).", "r²SCAN single point (32 atoms, 5×5×5 k-mesh): 7 s on 4 vCPUs (AMD EPYC).", "Together these used 76 vCPU-seconds."]}}